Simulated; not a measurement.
{"formula": "Hf3Ge2", "space_group": "P4/mbm", "property": "phonon-limited electrical resistivity", "method": {"name": "Harmonic phonons and their coupling to the electrons by linear response in r²SCAN, without spin–orbit coupling, and then the Boltzmann equation, whose result our own script scales to the converged plasma energy", "program": "dft", "known_error": "In our tests it gave 0.35 to 1.6 times the measured resistivities of 37 compounds, and typically 0.85 times."}, "notes": ["The mesh of phonons stands for a supercell 12 Å wide. The electrons' smearing of 0.4 eV, with which the phonons were calculated, can hide a weak charge-density wave. For the sums over the Fermi surface, the phonons and their coupling were interpolated onto a much denser mesh.", "The resistivity that is given without an axis is the inverse of the conductivity's mean over directions, the mean free path is a mean too, and the plasma energy a root mean square.", "In our tests on 20 superconductors, λ in r²SCAN was typically 1.5 times the value inferred from experiment."], "structure": {"cell": {"a": 7.115, "c": 3.703}, "sites": [["Hf", "2a", 0, 0, 0], ["Hf", "4h", 0.1698, 0.6698, 0.5], ["Ge", "4g", 0.3692, 0.8692, 0]], "relaxed_in": "r²SCAN", "starting_structure": "a calculated one from the Materials Project"}, "values": {"resistivity_300K_microohm_cm": 45, "resistivity_by_axis_300K_microohm_cm": {"a": 47, "c": 41}, "resistivity_rise_300K_percent_per_K": 0.35, "resistivity_77K_microohm_cm": 8.0, "resistivity_of_8nm_wire_along_best_of_three_axes_300K_microohm_cm": 55, "current_weighted_mean_free_path_300K_nm": 4.1, "drude_lifetime_300K_fs": 9.2, "electronic_thermal_conductivity_by_wiedemann_franz_300K_W_per_m_K": 16, "plasma_energy_eV": 3.4, "plasma_energy_by_axis_eV": {"a": 3.3, "c": 3.7}, "root_mean_square_fermi_speed_1e6_m_per_s": 0.36, "states_of_both_spins_at_fermi_level_per_eV_per_atom": 0.64, "electron_phonon_coupling_lambda": 0.48, "transport_electron_phonon_coupling": 0.51, "phonon_energy_below_which_half_of_the_transport_coupling_lies_meV": 13, "phonon_energy_below_which_half_of_the_resistivity_at_77K_lies_meV": 12}, "measured": ["Measured: resistivity 110 μΩ cm (polycrystal, 293 K, four-probe)."], "ground_state": {"method": "r²SCAN", "program": "dft", "energy_above_hull_meV_per_atom": 0, "magnetic_order": "none"}, "notes_on_the_results": {"notes": ["In μΩ cm, the resistivity is 1207 times the transport coupling, λ_tr, over the square of the plasma energy in eV, times 0.97 for how fully 300 K excites the phonons, and times 0.89 for the rest: the current favours the states that scatter least, and the bands change within kT of the Fermi level. The rise with temperature and the value at 77 K are by Ziman's formula, which at 77 K lay 10 to 80% above the full Boltzmann equation in our tests.", "The wire is a square one along c, the best of three directions at right angles, whose walls scatter every electron diffusely. Wires in other directions may differ: in our two tests on cubic metals, they gave up to 7% more in NiAl, and about twice as much in ReO₃.", "The mean free path isn't scaled to the converged plasma energy, and its convergence with the mesh for the Fermi surface wasn't checked. With an eighth of the points on the mesh for the Fermi surface, the resistivity comes out within 1%, and the wire's differs by 2%. The density of states on the mesh for the Fermi surface is 4% above the converged one, so λ is probably about as much too high. The figure that is given for the states at the Fermi level is the converged one, and not the mesh's. The phonons' own mesh wasn't refined. At q = (0.5, 0, 0) and q = (0.5, 0, 0.5) in the reciprocal axes of the cell that is given, where a distortion would double the primitive cell, the phonons are merely interpolated, so an instability there could be missed."]}, "run_times": {"this_property": ["r²SCAN single point, 2 runs (10 atoms): 14 s (48 k-points) and 17 s (450 k-points) on 4 vCPUs.", "r²SCAN relaxation (10 atoms, 192 k-points, 2 steps): 18 s on 4 vCPUs (AMD EPYC).", "r²SCAN DFPT electron–phonon coupling with its ground state, Boltzmann resistivity and Eliashberg equations (10 atoms, 216 k-points, 8-point q-mesh, 4,096-point fine k- and q-mesh): 92 min on 60 vCPUs (Intel Xeon).", "Together these used 92 vCPU-hours."]}}